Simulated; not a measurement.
{"material": "amorphous Sm₀.₇Sr₀.₃O₁.₃₅ on 4H-SiC", "family": "amorphous insulators on GaN and silicon carbide", "design": {"channel": "4H-SiC", "host": "Sm", "guest": "Sr", "share": 0.3, "nitrogen": 0}, "what": "one cell of amorphous Sm₀.₇Sr₀.₃O₁.₃₅", "formula": "Sm28Sr12O54", "method": "Quenched from the melt with the learned potential PET-MAD, which also gave the vibrations, and relaxed with its cell in r²SCAN (our DFT code). The gap with vibrations is from one snapshot, so its difference from the gap at rest is noisy. A gap is at Γ. It passes over one filled level for every 20 anions, and up to as many empty ones that are spread over fewer than ten atoms. The optical permittivity is from r²SCAN in VASP.", "check_against_measurements": {"summary": "Barriers for holes were compared with 18 photoemission values from three groups, mostly of simple oxides on GaN. A change of insulator within one group's values was 0.63 eV off, against 1.03 eV for predicting no change, but among the metal oxides alone it was hardly better than predicting no change. Barriers for electrons failed the same check (1.6 eV off, no better than no change), and oxynitrides, the interface's own dipole and the other properties are unchecked.", "properties": {"barrier for holes": {"bar": "missed, with an error in a change of 0.63 eV, where 0.5 was allowed and predicting no change gives 1.03", "least_change_taken_as_resolved": "0.65 eV"}}, "failed": {"barrier for electrons": "an error in a change of 1.63 eV, against a bar of 0.50 and 1.60 for predicting no change"}}, "known_limit": "Against 12 measured cases on GaN and SiC, ten of this method's conduction edges were within about 0.8 eV, as often high as low. MgO's was about 3 eV too low, and that of an oxide of Al and Ti 1.5 eV too high. So a change in the barrier for electrons between insulators was no better than predicting none. Where our DFT code holds a lanthanide's 4f shell in the core, it uses pslibrary's PAW files with an added f projector. That projector was set by agreement with VASP, so a repeat in VASP isn't wholly independent.", "caveats": ["The learned potential treated Sm as Y. DFT has Sm with its 4f shell in the core, so the edges leave out any 4f levels.", "By our own rule, a cell is partly crystallised if its cations' strongest Bragg peak is over half a perfect crystal's. Glassy ones have 0.15 to 0.4 of it, and some lie between.", "The hybrid's gaps of these glasses can miss those of real films by about 2 eV either way. Silica's is 9.9 eV against a measured 8.9 (Afanas'ev and Stesmans, 2000), and MgO's barriers on GaN are 2.3 eV for holes and 0.1 for electrons, against a measured 1.2 and 2.8 (Supardan and colleagues, 2019)."], "quench_ps": 14.1, "partly_crystallised": true, "density_g_cm3": 6.278, "optical_permittivity_zz": 3.795, "gap_ev": {"r2scan": 3.194, "hse06": 4.113, "dielectric_dependent_pbe0": 4.957, "dielectric_dependent_pbe0_with_vibrations": 4.706}, "cations": {"Sm": {"anions_around": 6.179, "median_bond_angstrom": 2.361}, "Sr": {"anions_around": 5.583, "median_bond_angstrom": 2.517}}, "largest_force_left_ev_angstrom": 0.035, "structure_from_learned_potential": {"lattice_angstrom": [[11.577, 0.0, 0.0], [0.0, 11.577, 0.0], [0.0, 0.0, 11.577]], "sites_fractional": [["Sm", 0.3053, 0.7324, 0.3379], ["O", 0.7309, 0.5752, 0.3124], ["Sm", 0.5798, 0.4303, 0.2321], ["Sm", 0.5991, 0.552, 0.9733], ["O", 0.0325, 0.247, 0.6109], ["Sm", 0.1122, 0.5174, 0.283], ["Sm", 0.6303, 0.4007, 0.7063], ["O", 0.8761, 0.1921, 0.0685], ["O", 0.3143, 0.5189, 0.3009], ["Sr", 0.1195, 0.7066, 0.621], ["O", 0.801, 0.306, 0.7631], ["O", 0.4531, 0.6646, 0.4532], ["O", 0.2295, 0.7959, 0.7942], ["Sm", 0.0602, 0.8005, 0.1653], ["O", 0.2284, 0.0859, 0.5323], ["Sm", 0.0693, 0.8727, 0.8671], ["O", 0.1705, 0.9379, 0.2652], ["Sm", 0.1302, 0.4235, 0.616], ["O", 0.5549, 0.4212, 0.4168], ["O", 0.6987, 0.4217, 0.0892], ["O", 0.9174, 0.4315, 0.9928], ["Sr", 0.6272, 0.7557, 0.2272], ["O", 0.9569, 0.4028, 0.2466], ["Sm", 0.0663, 0.9107, 0.424], ["Sm", 0.8893, 0.5012, 0.7401], ["Sr", 0.7825, 0.9686, 0.3879], ["O", 0.4286, 0.3651, 0.1237], ["Sm", 0.5644, 0.1053, 0.1486], ["O", 0.7648, 0.235, 0.4695], ["O", 0.7303, 0.6713, 0.0656], ["O", 0.2608, 0.5571, 0.6079], ["Sm", 0.2994, 0.3112, 0.2503], ["O", 0.0582, 0.4085, 0.7946], ["O", 0.5531, 0.2398, 0.6429], ["Sm", 0.1232, 0.2117, 0.7907], ["O", 0.5086, 0.5149, 0.6273], ["O", 0.7305, 0.5805, 0.8342], ["O", 0.1553, 0.1995, 0.9788], ["Sr", 0.8431, 0.2336, 0.2832], ["Sm", 0.7957, 0.8458, 0.6516], ["O", 0.4131, 0.615, 0.9348], ["Sr", 0.0872, 0.5502, 0.948], ["Sm", 0.3463, 0.5461, 0.1052], ["O", 0.5138, 0.0452, 0.4827], ["O", 0.1705, 0.9087, 0.0182], ["Sm", 0.7564, 0.3008, 0.9567], ["O", 0.963, 0.0809, 0.4204], ["O", 0.9777, 0.6873, 0.8153], ["Sr", 0.9004, 0.6597, 0.431], ["O", 0.5784, 0.3814, 0.8856], ["O", 0.4478, 0.8562, 0.308], ["O", 0.5189, 0.594, 0.154], ["Sm", 0.1946, 0.0666, 0.1148], ["O", 0.3763, 0.086, 0.7673], ["O", 0.1125, 0.6909, 0.3695], ["O", 0.7573, 0.5102, 0.6019], ["O", 0.1823, 0.4332, 0.1185], ["Sm", 0.5816, 0.2276, 0.4492], ["O", 0.3781, 0.2614, 0.4184], ["Sm", 0.8219, 0.7301, 0.919], ["O", 0.2656, 0.3054, 0.7125], ["O", 0.1395, 0.2041, 0.2395], ["O", 0.4626, 0.8622, 0.6815], ["O", 0.932, 0.8449, 0.3064], ["Sm", 0.108, 0.1987, 0.4419], ["Sr", 0.8013, 0.0011, 0.0222], ["O", 0.6277, 0.2354, 0.2601], ["Sm", 0.2794, 0.9459, 0.6786], ["Sr", 0.3443, 0.0291, 0.3589], ["O", 0.9437, 0.8505, 0.0134], ["Sm", 0.8426, 0.5326, 0.151], ["O", 0.2607, 0.8493, 0.5025], ["Sm", 0.8541, 0.1843, 0.6149], ["Sm", 0.0325, 0.3073, 0.0857], ["Sr", 0.4004, 0.6569, 0.7253], ["O", 0.6847, 0.972, 0.1941], ["Sm", 0.5052, 0.8515, 0.4992], ["O", 0.7626, 0.0186, 0.6182], ["O", 0.2512, 0.7062, 0.1438], ["O", 0.9553, 0.827, 0.5609], ["O", 0.6897, 0.7834, 0.4964], ["O", 0.9947, 0.548, 0.5889], ["Sr", 0.4185, 0.2554, 0.9284], ["O", 0.7516, 0.8811, 0.8342], ["O", 0.623, 0.1393, 0.973], ["O", 0.1659, 0.3831, 0.4247], ["Sm", 0.6341, 0.5811, 0.4866], ["Sm", 0.3781, 0.4809, 0.4811], ["Sm", 0.37, 0.1961, 0.6122], ["O", 0.1055, 0.0205, 0.7631], ["Sr", 0.5849, 0.0367, 0.7508], ["O", 0.0077, 0.6222, 0.1424], ["O", 0.371, 0.1149, 0.1534], ["Sr", 0.3422, 0.8091, 0.9834]]}, "structure_after_r2scan": {"lattice_angstrom": [[11.919, -0.119, -0.027], [-0.119, 12.249, -0.134], [-0.027, -0.134, 11.101]], "sites_fractional": [["Sm", 0.3121, 0.6996, 0.3687], ["O", 0.7023, 0.5718, 0.3094], ["Sm", 0.5651, 0.4402, 0.2299], ["Sm", 0.6054, 0.5838, 0.9516], ["O", 0.0396, 0.2272, 0.62], ["Sm", 0.1182, 0.4911, 0.3072], ["Sm", 0.6766, 0.3686, 0.644], ["O", 0.8723, 0.2437, 0.0865], ["O", 0.3351, 0.4944, 0.3077], ["Sr", 0.1131, 0.6858, 0.6316], ["O", 0.7717, 0.2366, 0.7569], ["O", 0.4643, 0.6754, 0.4929], ["O", 0.2269, 0.7796, 0.7955], ["Sm", 0.0732, 0.7958, 0.1898], ["O", 0.2189, 0.0705, 0.5105], ["Sm", 0.0542, 0.8878, 0.8682], ["O", 0.1446, 0.9595, 0.2843], ["Sm", 0.1292, 0.4001, 0.6512], ["O", 0.5738, 0.4046, 0.4382], ["O", 0.6809, 0.444, 0.0744], ["O", 0.9109, 0.4513, 0.9632], ["Sr", 0.6115, 0.7431, 0.2392], ["O", 0.9337, 0.4592, 0.2904], ["Sm", 0.0645, 0.9164, 0.4732], ["Sm", 0.8504, 0.559, 0.7814], ["Sr", 0.794, 0.951, 0.3661], ["O", 0.4236, 0.3664, 0.0913], ["Sm", 0.5583, 0.1106, 0.1248], ["O", 0.7586, 0.242, 0.4942], ["O", 0.7199, 0.6801, 0.0763], ["O", 0.2539, 0.549, 0.5924], ["Sm", 0.3065, 0.2873, 0.2213], ["O", 0.1386, 0.3352, 0.8517], ["O", 0.5381, 0.2394, 0.6514], ["Sm", 0.1461, 0.1571, 0.7751], ["O", 0.5103, 0.4907, 0.6547], ["O", 0.7234, 0.6995, 0.8214], ["O", 0.0643, 0.1198, 0.9513], ["Sr", 0.8364, 0.2848, 0.2963], ["Sm", 0.795, 0.8311, 0.6809], ["O", 0.408, 0.5819, 0.907], ["Sr", 0.0797, 0.5728, 0.9405], ["Sm", 0.3362, 0.5343, 0.0936], ["O", 0.492, 0.0462, 0.4858], ["O", 0.186, 0.8914, 0.0202], ["Sm", 0.7513, 0.3128, 0.9489], ["O", 0.9485, 0.0751, 0.4347], ["O", 0.9646, 0.7202, 0.8451], ["Sr", 0.8922, 0.6606, 0.4236], ["O", 0.6857, 0.4507, 0.8301], ["O", 0.4421, 0.8341, 0.3217], ["O", 0.5061, 0.6017, 0.142], ["Sm", 0.1616, 0.051, 0.1118], ["O", 0.3238, 0.0897, 0.7695], ["O", 0.1082, 0.6631, 0.3772], ["O", 0.7841, 0.5318, 0.595], ["O", 0.1644, 0.439, 0.1133], ["Sm", 0.5786, 0.211, 0.4311], ["O", 0.3862, 0.2537, 0.4011], ["Sm", 0.8416, 0.7828, 0.9837], ["O", 0.3032, 0.3224, 0.6582], ["O", 0.1247, 0.2191, 0.2098], ["O", 0.4699, 0.8632, 0.6977], ["O", 0.9407, 0.832, 0.3326], ["Sm", 0.1045, 0.1842, 0.424], ["Sr", 0.8419, 0.0562, 0.0211], ["O", 0.6267, 0.2459, 0.2407], ["Sm", 0.287, 0.9192, 0.6833], ["Sr", 0.3379, 0.9946, 0.3428], ["O", 0.9663, 0.91, 0.0672], ["Sm", 0.836, 0.5395, 0.1432], ["O", 0.2447, 0.831, 0.5074], ["Sm", 0.863, 0.1403, 0.6131], ["Sm", 0.0453, 0.3072, 0.0279], ["Sr", 0.3985, 0.6566, 0.7016], ["O", 0.6798, 0.9861, 0.1808], ["Sm", 0.5333, 0.862, 0.51], ["O", 0.7355, 0.992, 0.5996], ["O", 0.247, 0.6914, 0.153], ["O", 0.9501, 0.7966, 0.5834], ["O", 0.697, 0.7729, 0.4789], ["O", 0.0267, 0.5322, 0.7236], ["Sr", 0.4253, 0.3776, 0.8186], ["O", 0.8469, 0.9313, 0.845], ["O", 0.6411, 0.149, 0.9589], ["O", 0.1565, 0.3631, 0.4406], ["Sm", 0.6287, 0.5858, 0.4996], ["Sm", 0.3773, 0.4326, 0.5028], ["Sm", 0.3686, 0.1645, 0.5925], ["O", 0.0982, 0.9793, 0.7031], ["Sr", 0.6092, 0.0792, 0.7544], ["O", 0.9645, 0.6668, 0.0933], ["O", 0.3522, 0.1091, 0.1578], ["Sr", 0.3363, 0.7882, 0.9866]]}, "run_times": ["r²SCAN and HSE06 on the channel's crystal in our DFT code (8 atoms): 8 s on 16 vCPUs (Intel Xeon).", "melt, quench and vibrations of the glass with PET-MAD, 6 runs (94 atoms): 1,532 to 1,611 s each on 4 vCPUs (AMD EPYC).", "r²SCAN relaxation of the glass in our DFT code, 6 runs (94 atoms): 260 to 759 s each on 16 vCPUs (Intel Xeon).", "levels of the glass in our DFT code, once with HSE06 and twice with dielectric-dependent PBE0, 6 runs (94 atoms): 400 to 772 s each on 16 vCPUs (Intel Xeon).", "melt and quench of the insulator on the channel with PET-MAD, 10 runs (267 atoms): 1,070 to 1,434 s each on 16 vCPUs (AMD EPYC).", "r²SCAN relaxation of the stack in our DFT code, 10 runs (363 atoms): 288 to 901 s each on 16 vCPUs (Intel Xeon)."]}